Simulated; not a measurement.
{"formula": "GaAl4P5", "space_group": "Imm2", "property": "point defect", "of": {"defect": "interstitial Al"}, "method": {"name": "HSE06 supercell at one k-point, with the atoms held where r²SCAN left them after a search in PBEsol, and corrected for its size", "program": "VASP 6.6.1, with our DFT code for the band gap and the permittivities, and pydefect 0.10.1 for the correction", "known_error": "This sort of defect wasn't checked systematically, but donors' levels deeper than 0.1 eV were 0.3 eV from measured ones on average, and anion vacancies' 0.5 eV."}, "notes": ["Charges from +3 to +1 were calculated, in a supercell of 50 atoms whose images lie 9.5 Å apart. There, at one mean-value k-point, away from Γ, VASP relaxed eight defect structures with PBEsol, and then, with r²SCAN, the best at each charge that the defect held. A relaxation stops, often at its first step in the second functional, once it is predicted to gain under 4 meV more in the first or 8 meV in the second, and that gain is counted. One that runs out of steps may have up to 50 meV left. The size correction (after Kumagai and Oba) uses a static permittivity of 9.9.", "Each charge's spin was chosen in PBEsol, at a k-point that splits degenerate levels, so a higher one may be the true one. Only its likeliest places were calculated, so a lower one may have been missed. Only the nearest neighbours are listed, so longer bonds may be left out.", "The remaining notes are on the crystal's structure and ground state.", "The gap in r²SCAN is typically 20 to 30% too narrow, by our tests."], "caution": "Some of these results are doubtful; see the notes after them.", "structure": {"cell": {"a": 3.873, "b": 19.354, "c": 5.471}, "sites": [["Ga", "2a", 0, 0, 0], ["Al", "4d", 0, 0.1998, 0.0002], ["Al", "4d", 0, 0.4002, 0], ["P", "2b", 0, 0.5, 0.7497], ["P", "4d", 0, 0.0999, 0.7497], ["P", "4d", 0, 0.3, 0.7502]], "relaxed_in": "r²SCAN", "starting_structure": "a guess, made by putting other elements into another crystal's structure, and relaxing or resizing it with learned potentials"}, "values": {"host_band_gap_eV": 2.27, "stable_charges": [3, 2, 1, 0], "further_charges_may_be_stable": true, "transition_levels": [{"charges": "+3/+2", "above_valence_band_eV": 1.21, "below_conduction_band_eV": 1.06}, {"charges": "+2/+1", "above_valence_band_eV": 1.25, "below_conduction_band_eV": 1.02}, {"charges": "+1/0", "above_valence_band_eV": 2.23, "below_conduction_band_eV": 0.05, "kind": "shallow donor"}]}, "ground_state": {"method": "r²SCAN", "program": "our DFT code", "energy_above_hull_meV_per_atom": 2, "magnetic_order": "none"}, "notes_on_the_results": {"notes": ["VASP then ran HSE06 on three of the defect's structures and on the perfect cell, with the atoms held. Those are the states that were stable in r²SCAN or might become so, and the hybrid hasn't tested any other charge. The valence-band top is the perfect cell's highest level, moved by r²SCAN's step from its k-point to the true top, and the gap of 2.3 eV is HSE06's by our DFT code.", "As the Fermi level rises through the gap, the defect's charge goes from +3 to +2, then +1, then 0. (+3/+2) lies 1.21 eV above the valence-band top and 1.06 eV below the conduction-band bottom. (+2/+1) lies 1.25 eV above the valence-band top and 1.02 eV below the conduction-band bottom. (+1/0) is shallow: no supercell had that charge, and a hydrogen-like model with a calculated band mass of 0.34 free-electron masses binds it by roughly 0.048 eV. No negative state was found to be stable in the gap.", "Counting from the valence-band top, the study from r²SCAN's energies, in the same gap, has (+3/+2) at 1.26 eV; (+2/+1) at 1.35 eV; (+1/0) shallow, about 0.048 eV from the conduction-band bottom by a hydrogen-like model.", "At a charge of +3, it has 4 P at 2.34 Å. At a charge of +2, with one unpaired electron and 37% of the atoms' spin on one Al, it has 4 P at 2.38 Å and 6 Al at 2.84 to 2.88 Å. At a charge of +1, it has 4 Al at 2.58 Å and 6 P at 2.68 to 2.75 Å.", "No run was made at a charge of 0, so a deeper state there isn't ruled out. No run was made at a negative charge, since the search stops where PBEsol shows no level of the defect's own for more electrons, so such a state isn't ruled out.", "A shallow level's depth isn't the hybrid's own, since the model takes its mass and permittivity from the study in r²SCAN. The charge +2 is stable by only 0.02 eV, which is within this method's error, so it may not be stable at all."]}, "run_times": {"this_property": ["Our DFT code, r²SCAN single point (10 atoms, 48 k-points): 7 s on 4 vCPUs (AMD EPYC).", "Our DFT code, HSE06 single point with band energies (10 atoms, 64 k-points, bands at 2 k-points): 63 s on 16 vCPUs (AMD EPYC).", "Our DFT code, r²SCAN single point with band energies (10 atoms, 144 k-points, bands at 4 k-points): 11 s on 4 vCPUs (AMD EPYC).", "Our DFT code, r²SCAN DFPT Γ-point phonons, permittivity and Born charges with their ground state (10 atoms, 80 k-points, further k-points of its own for the field's response): 35 s on 16 vCPUs (AMD EPYC).", "pydefect, finite-size charge corrections, 14 runs: 2 to 3 s each on 4 vCPUs, summing to 32 s.", "Its runs, timed or not, include those on the perfect crystal, and the semilocal search for the defect's structures."]}}